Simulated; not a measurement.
{"formula": "Mn2(PO4)F", "space_group": "C2/c", "property": "refractive index and optical absorption", "method": {"name": "r²SCAN+U by independent particles, moved to HSE06's gap, without excitons, local fields, phonons or spin–orbit coupling", "program": "dft", "known_error": "We have no test on magnets, and in our tests on 54 other crystals with direct gaps over 1.2 eV, it missed the refractive index measured below the gap by 3% on average."}, "notes": ["In a magnet one shift for all transitions is crude, and those within an ion's own shell, which colour many such crystals, are missing.", "The onsets share the error of HSE06's gap. We have no test on such salts of divalent manganese, and in our tests on ten ionic halides without moments, to which it gave 4 to 6 eV, HSE06 was 1.1 to 2.6 eV narrower than the measured band gap.", "The remaining notes are on the crystal's structure and ground state.", "In our tests on oxides of divalent Mn or Ni, the gap in r²SCAN with a U was mostly too narrow, by up to 1.8 eV.", "r²SCAN+U can choose the wrong magnetic order, or give one to a crystal that really has none."], "values": {"refractive_index_at_long_wavelengths": 1.67, "electronic_permittivity": 2.77, "refractive_index_at_589_nm": 1.68, "refractive_index_at_589_nm_by_polarisation": {"at 17° from a": 1.67, "along b": 1.68, "at 13° from c": 1.69}, "birefringence_at_long_wavelengths": 0.014, "birefringence_at_589_nm": 0.015, "abbe_number": 62, "onset_of_direct_absorption_at_1_per_μm_eV": 5.83, "onset_above_band_gap_eV": 1.19, "onset_of_direct_absorption_at_10_per_μm_eV": 7.01, "direct_absorption_at_589_nm_per_μm": 0, "efficiency_of_an_ideal_solar_cell_0.5_μm_thick_by_direct_absorption_percent": 0.0}, "structure": {"cell": {"a": 13.452, "b": 6.519, "c": 10.135, "beta": 120.2}, "sites": [["Mn", "8f", 0.0554, 0.2346, 0.4951], ["Mn", "8f", 0.1555, 0.3965, 0.8508], ["P", "8f", 0.1757, 0.0934, 0.3064], ["O", "8f", 0.0839, 0.0356, 0.1422], ["O", "8f", 0.1325, 0.2813, 0.3559], ["O", "8f", 0.1937, 0.083, 0.9174], ["O", "8f", 0.2105, 0.3554, 0.6879], ["F", "8f", 0.0137, 0.4061, 0.8916]], "relaxed_in": "r²SCAN+U (U = 1.7 eV on Mn)", "starting_structure": "a measured one from the Crystallography Open Database"}, "ground_state": {"method": "r²SCAN+U", "program": "dft", "energy_above_hull_meV_per_atom": 0, "magnetic_order": "ferrimagnetic"}, "notes_on_the_results": {"notes": ["Every transition is moved up by 1.08 eV, which makes the least direct gap 4.76 eV, as in HSE06. The band gap in HSE06 is 4.64 eV, and without a phonon or the flip of a spin nothing is absorbed between the two.", "The transition across r²SCAN+U's least direct gap, at Γ, is forbidden or nearly so: its Kane energy 2|p|²/m is under 0.01 eV. The first transition at that point whose mean Kane energy is 1 eV or more lies 2.59 eV higher.", "Direct absorption that is under 1 per μm, but can still matter in a thick piece, begins at the least direct gap of 4.76 eV.", "Some polarisation reaches 1 per μm at 5.72 eV, and at 5.89 eV all of them do, a spread of 0.16 eV. The first polarisation lies along b and the last at 18° from c, 90° apart.", "Up to 12 eV, the mean ε₂, smoothed, has a peak of 3.1 at 11.6 eV.", "The remaining notes are on the crystal's structure and ground state.", "Its opposed Mn moments are equal, as in an antiferromagnet, and it counts as ferrimagnetic only because no symmetry relates their sites."]}, "run_times": {"this_property": ["HSE06 single point with band energies (32 atoms, 18 k-points, bands at 2 k-points, spin-polarised): 4.0 min on 16 vCPUs (AMD EPYC).", "r²SCAN+U single point with independent-particle optics, 2 runs (32 atoms, 108 k-points, spin-polarised): 59 s (1 k-point for the optics, 92 empty bands) and 17 min (127 empty bands) on 16 vCPUs (AMD EPYC).", "Together these used 5.8 vCPU-hours."]}}